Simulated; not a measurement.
{"formula": "LaAlGe", "space_group": "I4_1md", "property": "relaxed structure and formation energy", "method": {"name": "r²SCAN", "program": "dft", "known_error": "On alloys and other crystals with few anions or none in our tests, it missed measured formation enthalpies by 0.05 eV per atom and volumes by 1.5% on average."}, "notes": ["A learned potential took the relaxation's first steps, and DFT finished it. No distortion of lower symmetry was looked for, except any that an order of spins or orbitals brings, so the crystal may be unstable against one.", "The hull is built from a list of measured and predicted phases of these elements, in the same method. Most of those were relaxed by a learned potential and then loosely by DFT, which in a few left the potential's cell as it was.", "The states at the Fermi level are averaged over about 0.1 eV.", "The formation energy is relative to double hcp La, fcc Al and diamond Ge."], "values": {"formation_energy_eV_per_atom": -0.803, "energy_above_hull_meV_per_atom": 0, "cohesive_energy_eV_per_atom": 4.6, "band_gap_eV": 0.0, "states_at_fermi_level_per_eV_per_atom": 0.12, "unenhanced_sommerfeld_coefficient_mJ_per_K2_per_mol_of_atoms": 0.28, "density_g_per_cm3": 5.6, "volume_Å3_per_atom": 23.57, "magnetic_order": "none", "dimensions_of_bonding": 3, "is_polar": true, "nearest_neighbours_Å": {"Al–Ge": 2.46, "La–Ge": 3.29}, "neighbours": {"La": "6 Ge (2 at 3.29 and 4 at 3.33 Å) and 6 Al (2 at 3.29 and 4 at 3.33 Å)", "Al": "3 Ge (1 at 2.46 and 2 at 2.51 Å) and 6 La (2 at 3.29 and 4 at 3.33 Å)", "Ge": "3 Al (1 at 2.46 and 2 at 2.51 Å) and 6 La (2 at 3.29 and 4 at 3.33 Å)"}, "lowest_mixture_of_other_formulas": [{"formula": "La3Al4Ge2", "space_group": "C2/m", "share_of_atoms": 0.6, "formation_energy_eV_per_atom": -0.709, "structure_is_from": "Alexandria"}, {"formula": "La2AlGe3", "space_group": "Pnma", "share_of_atoms": 0.4, "formation_energy_eV_per_atom": -0.782, "structure_is_by_analogy": true}], "energy_above_that_mixture_meV_per_atom": -65}, "measured": ["Measured at an unlisted temperature: a = 4.336 Å and c = 14.828 Å (Guloy and Corbett, Inorganic Chemistry 30, 4789, 1991; COD 4343609). The relaxed volume is 1.4% larger. In the measured cell, the relaxed fractional coordinates put every atom within 0.01 Å of its measured place.", "The measured topological class is that of a semimetal whose bands touch, a type II Weyl semimetal, at 12 K, by soft x-ray angle-resolved photoemission, on a single crystal (Xu et al., Science Advances, 2017).", "The measured Debye temperature is 436 K, by heat capacity below 10 K, on a single crystal (Hodovanets et al., arXiv:1808.04434, 2018).", "The measured Sommerfeld coefficient is 0.93 mJ/K² per mole of formula units, below 10 K, from the heat capacity, on a single crystal (Hodovanets et al., arXiv:1808.04434, 2018).", "Measured: Sommerfeld coefficient 0.31 mJ/(K² mol of atoms) (below 10 K, from the heat capacity, on a single crystal).", "Measured: band gap 0 eV (body-centred tetragonal, LaPtSi type, metallic, no gap).", "Measured: volume 23.23 Å³/atom (diffraction)."], "structure": {"cell": {"a": 4.377, "c": 14.759}, "sites": [["La", "4a", 0, 0, 0], ["Al", "4a", 0, 0, 0.4167], ["Ge", "4a", 0, 0, 0.5837]], "relaxed_in": "r²SCAN", "before_relaxation": {"source": "a measured one from the Crystallography Open Database", "space_group": "I4_1md", "cell": {"a": 4.336, "c": 14.828}, "sites": [["La", "4a", 0, 0, 0], ["Al", "4a", 0, 0, 0.4177], ["Ge", "4a", 0, 0, 0.584]]}}, "notes_on_the_results": {"notes": ["Learned potentials relaxed some other structures of this formula and put them higher, and DFT didn't calculate them. The nearest is in space group Cmcm, and is estimated to lie about 120 meV per atom higher.", "The relaxed crystal is itself among the listed phases, one from the Materials Project, and the Materials Project or the COD lists a sample in its space group.", "No lower state came from starting with parallel spins.", "It has no gap, as the valence and conduction bands overlap, by at least 0.22 eV."]}, "run_times": {"relaxation_and_ground_state": ["r²SCAN single point, 5 runs (6 atoms): from 5 s (243 k-points, light settings) to 22 s (800 k-points) on 4 vCPUs, summing to 67 s.", "r²SCAN relaxation (6 atoms, 288 k-points, 5 steps): 26 s on 4 vCPUs (Intel Xeon 6975P-C).", "r²SCAN single point with band energies, 3 runs (6 atoms, 400 k-points): from 13 s (bands at 36 k-points) to 20 s (bands at 172 k-points) on 4 vCPUs, summing to 51 s.", "r²SCAN single point with band energies (6 atoms, 400 k-points, bands at 547 k-points): 14 s on 16 vCPUs (AMD EPYC).", "Together these used 13 vCPU-minutes."]}}